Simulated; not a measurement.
{"formula": "Ag2ZnSnTe4", "space_group": "I-4", "property": "point defect", "of": {"defect": "F on Te's site"}, "method": {"name": "r²SCAN+rVV10 supercell at one k-point, searched from several starting structures in PBEsol, corrected for its size, and set against HSE06's band edges", "program": "VASP 6.6.1, with our DFT code for the band edges and the permittivity, and pydefect 0.10.1 for the correction"}, "notes": ["Charges from +1 to −1 were calculated, in a supercell of 48 atoms whose images lie 11.8 Å apart. There, at one mean-value k-point, away from Γ, VASP relaxed eleven defect structures with PBEsol, and then, with r²SCAN+rVV10, the best at each charge that the defect held. A relaxation stops, often at its first step in the second functional, once it is predicted to gain under 4 meV more in the first or 8 meV in the second, and that gain is counted. One that runs out of steps may have up to 50 meV left. The size correction (after Kumagai and Oba) uses a static permittivity of 11.2 to 11.9 by axis, from our DFT code's perturbation theory with r²SCAN. That functional gives this crystal a direct gap of only 0.45 eV, so the permittivity is a rough one, from a coarse k-mesh that avoids the points of high symmetry.", "F₂ is taken as no richer than at 1000 K and 1 bar, and all else is at 0 K.", "Only the nearest neighbours are listed, so longer bonds may be left out.", "The remaining notes are on the crystal's structure and ground state.", "The ground state's two gaps alone don't show whether spin–orbit coupling has inverted the bands.", "r²SCAN+rVV10 puts Cu's and Ag's filled d levels too high, so such a compound's gap is typically 0.6 to 1.1 eV too narrow, and can close.", "With spin–orbit coupling a gap in r²SCAN+rVV10 is usually too narrow, unless the bands are inverted, so it needn't be nearer the real one than the gap without."], "structure": {"cell": {"a": 6.388, "c": 12.38}, "sites": [["Ag", "2a", 0, 0, 0], ["Ag", "2c", 0, 0.5, 0.25], ["Zn", "2b", 0, 0, 0.5], ["Sn", "2d", 0, 0.5, 0.75], ["Te", "8g", 0.241, 0.2419, 0.3806]], "relaxed_in": "r²SCAN+rVV10", "starting_structure": "a calculated one, made by putting other elements into a structure from the Materials Project or the Crystallography Open Database and relaxing it with the learned potential PET-OMat"}, "values": {"host_band_gap_eV": 0.88, "stable_charges": [1, -1], "transition_levels": [{"charges": "+1/-1", "above_valence_band_eV": 0.37, "below_conduction_band_eV": 0.51}], "formation_energy_with_fermi_level_at_valence_band_top_eV": {"+1": 1.33, "0": 1.98, "-1": 2.08}, "formation_energy_with_fermi_level_in_mid_gap_eV": 1.64, "growth_for_these_energies": {"favours_the_defect": "most", "chemical_potentials_from_elements_at_0_K_eV": {"F": -3.39, "Te": 0.0}, "in_equilibrium_with": ["the phases into which the crystal would decompose, in its place", "elemental Te", "solid ZnTe from the Materials Project", "solid ZnF₂ from the Materials Project"]}, "capture_of_a_carrier": {"charge_before": 0, "captures": "hole", "zero_phonon_line_eV": 0.65, "relaxation_energy_eV": 0.24, "mean_phonon_energy_meV": 11, "huang_rhys_factor": 20.9, "classical_barrier_to_nonradiative_capture_eV": 0.18, "emission_peak_if_radiative_eV": 0.41, "emission_width_at_300_K_eV": 0.26}}, "ground_state": {"method": "r²SCAN+rVV10", "program": "our DFT code", "energy_above_hull_meV_per_atom": 18, "magnetic_order": "none"}, "notes_on_the_results": {"notes": ["Aligned by the mean electrostatic potential, HSE06's valence-band top lies 0.27 eV below r²SCAN+rVV10's, and its conduction-band bottom 0.19 eV above r²SCAN+rVV10's, whose gap is 0.42 eV with the supercell's settings. These values leave out spin–orbit coupling, which narrows the ground state's gap by 0.18 eV. Unless it is said below, a deep level stays put while those edges move, so its depth changes by that edge's shift.", "The level (+1/−1) takes more than one electron at once (negative U), and there the charge 0 lies 0.28 eV higher.", "At a charge of +1, it has 1 Zn at 2.10 Å and 1 Sn at 2.11 Å, where Te had 1 Zn at 2.63 Å, 2 Ag at 2.77 Å and 1 Sn at 2.78 Å (of which 2 Ag are now 4.12 to 4.23 Å away), and lies 1.1 Å off the site. At a charge of −1, it has 1 Zn at 1.91 Å, 1 Ag at 2.60 Å and 1 Sn at 2.71 Å, where Te had 1 Zn at 2.63 Å, 2 Ag at 2.77 Å and 1 Sn at 2.78 Å (of which 1 Ag is now 3.99 Å away), and lies 0.9 Å off the site, and one Sn atom has moved 0.7 Å towards the defect's site.", "These energies put the crystal 18 meV per atom above its competing phases of other formulas, which is within the functional's error, so it is taken as level with them, which narrows the chemical potentials' range or fixes them.", "At a charge of 0 the defect can capture a hole from the valence-band top, which frees 0.65 eV. The atoms then move, by 10.6 amu^½ Å in mass-weighted distance, and give 0.24 eV to phonons, so the emission peaks at 0.41 eV. By the forces that set off that motion, the phonons' mean energy is 11 meV, and so the Huang–Rhys factor is 21. That makes the band 0.12 eV wide at half its height in the cold, and 0.26 eV at 300 K. The two states' parabolas cross 0.18 eV up, which is the classical barrier to capture without light. Any error in HSE06's gap passes into these energies. This capture is at the level (+1/0), 0.65 eV above the valence-band top and 0.23 eV below the conduction-band bottom. That isn't among the levels above, since the state at a charge of 0 misses being stable by 0.28 eV where it comes nearest. In that state, with one unpaired electron and 45% of the atoms' spin on one Te and one Sn, it has 1 Zn at 1.95 Å and 1 Sn at 2.25 Å, where Te had 1 Zn at 2.63 Å, 2 Ag at 2.77 Å and 1 Sn at 2.78 Å (of which 2 Ag are now 4.00 to 4.14 Å away), and lies 1.0 Å off the site. Stiff modes rule the phonons' mean energy, so the Huang–Rhys factor is a lower bound. In our tests in GaN, this method's emission peaks were 0.15 to 0.9 eV too low."], "on_the_method": {"known_error": "Twenty donors' levels were 0.15 eV from measured ones on average, but the seven deeper than 0.1 eV were 0.4 off and the worst 1.4; formation energies were 0.5 eV off for Schottky and Frenkel pairs, nearly all in halides, and a like calculation of neutral oxygen vacancies was 0.8 eV off."}}, "run_times": {"this_property": ["Our DFT code, r²SCAN single point, 2 runs (8 atoms): 10 s (36 k-points) and 22 s (144 k-points) on 4 vCPUs.", "Our DFT code, r²SCAN single point with band energies, 2 runs (8 atoms, 5×5×5 k-mesh): 15 s (bands at 3 k-points) and 41 s (bands at 80 k-points) on 4 vCPUs.", "Our DFT code, HSE06 single point with band energies (8 atoms, 75 k-points, bands at 1 k-point): 80 s on 16 vCPUs (AMD EPYC).", "Our DFT code, HSE06 single point (8 atoms, 75 k-points): 65 s on 16 vCPUs (AMD EPYC).", "Our DFT code, r²SCAN single point with band energies (8 atoms, 75 k-points, bands at 4 k-points): 7 s on 4 vCPUs (Intel Xeon 6975P-C).", "Our DFT code, r²SCAN DFPT permittivity and Born charges with their ground state (8 atoms, 32 k-points): 1.8 min on 16 vCPUs (AMD EPYC).", "Our DFT code, r²SCAN DFPT Γ-point phonons with their ground state (8 atoms, 32 k-points): 62 min on 4 vCPUs (Intel Xeon Platinum 8488C).", "pydefect, finite-size charge corrections, 12 runs: 2 to 3 s each on 4 vCPUs (AMD EPYC), summing to 29 s.", "Its runs, timed or not, include those on the perfect crystal, and any on an element, but not those behind its hull of competing phases."]}}